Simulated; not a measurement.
{"formula": "Mg2Ir2In", "space_group": "P4/mbm", "property": "plasma frequency and Fermi velocity", "method": {"name": "r²SCAN", "program": "The DFT code and BoltzTraP2 26.3.1", "known_error": "In our tests on 28 metals, its plasma frequencies missed the measured ones by 13% in the median and were mostly too high, most of all in the magnets Fe and FeSn, at 1.7 and 2.6 times the measured."}, "notes": ["BoltzTraP2 interpolated the bands from 740 irreducible k-points. The sums over the Fermi surface are at 300 K, without spin–orbit coupling. The plasma frequency is Drude's, unscreened. All electrons are taken to have one mean free path λ, which isn't calculated. Correlations that make electrons heavier are left out."], "values": {"plasma_frequency_eV": 4.02, "rms_fermi_velocity_1e5_m_per_s": 8.16, "resistivity_times_mean_free_path_1e-16_ohm_m2": 27.1, "lowest_plasma_frequency_eV": 2.55, "highest_plasma_frequency_eV": 5.96, "resistivity_times_mean_free_path_along_best_axis_1e-16_ohm_m2": 13.0, "resistivity_times_mean_free_path_along_worst_axis_1e-16_ohm_m2": 59.1}, "structure": {"cell": {"a": 6.671, "c": 4.111}, "sites": [["Mg", "4g", 0.1625, 0.6625, 0], ["Ir", "4h", 0.3679, 0.8679, 0.5], ["In", "2b", 0, 0, 0.5]], "relaxed_in": "r²SCAN", "starting_structure": "a calculated one from the Alexandria database"}, "ground_state": {"method": "r²SCAN", "program": "dft", "energy_above_hull_meV_per_atom": 79, "magnetic_order": "none"}, "notes_on_the_results": {"notes": ["The plasma frequency is 2.55 eV in the ab plane and 5.96 along c, with a root mean square of 4.02. On their own k-mesh, these sums have 0.17 states per eV and atom at the Fermi level.", "The resistivity times λ is 59.1 × 10⁻¹⁶ Ω m² in the ab plane and 13.0 along c, with a harmonic mean of 27.1.", "The remaining notes are on the crystal's structure and ground state.", "Spin–orbit coupling takes the ground state's density of states at the Fermi level from 0.18 to 0.22 per eV per atom."]}, "run_times": {"this_property": ["r²SCAN single point with band energies (10 atoms, 250 k-points, bands at 54 k-points): 21 s on 4 vCPUs (Intel Xeon).", "r²SCAN single point with band energies, 6 runs (10 atoms, 250 k-points): from 8 s (bands at 120 k-points) to 23 s (bands at 740 k-points) on 16 vCPUs, summing to 70 s.", "BoltzTraP2, band interpolation and Boltzmann transport, 4 runs (10 atoms, 4 bands): from 4 s (54 irreducible k-points) to 7 s (740 irreducible k-points) on 4 vCPUs (AMD EPYC), summing to 20 s.", "Together these used 21 vCPU-minutes."]}}